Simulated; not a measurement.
{"formula": "Sr3LaMnCrO8", "space_group": "Amm2", "property": "lattice thermal conductivity", "of": {"temperature_K": 600}, "method": {"name": "the phonons' Boltzmann equation with three-phonon, four-phonon and isotope scattering but none by spins, and wave-like tunnelling between branches, on forces from r²SCAN+U", "program": "The DFT code, phono3py 4.13 and FourPhonon 1.3, with our own scripts for the force constants", "known_error": "In our test of r²SCAN near 300 K on 7 crystals with such strongly damped phonons, it was typically a factor of 1.4 from the measured value, and mostly too low. None of those was a metal or a magnet, or held hydrogen."}, "notes": ["The crystal is taken as perfectly ordered, and any mixing of its elements on one kind of site, as in a solid solution, would usually lower the conductivity, and greatly if their masses differ widely.", "The conductivity is a mean over directions, for the perfect lattice as it is at 0 K, whether or not that survives to this temperature.", "The force constants were fitted to the forces in 100 randomly displaced supercells, with Born charges found by perturbation theory with PBEsol+U, on the crystal as relaxed in that, with a U of 2.8 eV on Cr and 3.9 eV on Mn.", "The forces are those of the ferrimagnetic state that was calculated, at 0 K. Heat that the spins carry is left out, and so is their scattering of phonons. That scattering would lower the lattice's part, above all where the spins are disordered. In our test at 300 K, MnF₂, MnO and MnTe, and NiO and Fe₂O₃ with a U, came out at 0.7 to 1.4 times their measured conductivities, but Cr₂O₃ at 3.4 times.", "The strongest bonds set the cubic forces' share, which says little of a loosely held atom.", "The carriers' medians are weighted by the heat that each mode carries, and that of the free path needn't be the product of the other two. These medians follow whichever modes still carry the heat, so more scattering can raise them.", "Branches are counted from the lowest at each wavevector.", "The phonons' mesh has 486 wavevectors, and a listed mode's share of the heat is that of all its equivalent wavevectors together. The modes nearest Γ also stand for the longer waves that the mesh misses, so their shares, and those of the lowest frequencies, depend on the mesh.", "Tunnelling between branches is in the conductivity, and is left out of the shares of the heat and of the medians.", "An element's sites are numbered in the order in which the structure lists them.", "The heat capacity and the diffusivity too are the vibrations' alone.", "Wavevectors q are in the reciprocal axes of the conventional cell.", "The remaining notes are on the crystal's structure and ground state.", "In our tests on oxides, the gap in r²SCAN with a U missed measured ones by 0.5 eV on average, and was about as often too wide as too narrow.", "r²SCAN+U can choose the wrong magnetic order, or give one to a crystal that really has none."], "caution": "Some of these results are doubtful; see the notes after them.", "values": {"conductivity_W_per_m_K": 3.0, "conductivity_by_axis_W_per_m_K": {"a": 3.2, "b": 3.2, "c": 2.7}, "isotopically_pure_conductivity_W_per_m_K": 3.0, "conductivity_in_100_nm_grains_W_per_m_K": 2.4, "conductivity_by_axis_within_one_100_nm_grain_W_per_m_K": {"a": 2.6, "b": 2.6, "c": 2.1}, "frequency_below_which_heat_is_carried_in_100_nm_grains_cm-1": {"50%": 78, "90%": 390}, "percent_of_heat_by_the_lowest_three_branches_in_100_nm_grains": 62, "lattice_thermal_diffusivity_mm2_per_s": 1.0, "isochoric_heat_capacity_MJ_per_m3_K": 2.99, "heat_carriers": {"median_free_path_nm": 20, "median_speed_km_per_s": 3.5, "median_lifetime_ps": 5.4, "percent_of_heat_capacity_that_carries_half_the_heat": 0.48}, "frequency_below_which_heat_is_carried_cm-1": {"50%": 65, "90%": 319}, "percent_of_heat_by_frequency_cm-1": {"0 to 50": 35, "50 to 100": 35, "100 to 150": 8, "150 to 200": 4, "200 to 250": 4, "250 to 300": 3, "300 to 350": 1, "350 to 400": 2, "400 to 450": 2, "over 450": 5}, "percent_of_heat_by_branch": {"1": 26, "2": 26, "3": 19, "4": 1, "5": 2, "6": 1, "7 to 42": 26}, "modes_that_carry_the_most_heat": [{"branch": 2, "at": "q = (0, 0, 1/3)", "equivalent_wavevectors": 2, "frequency_cm-1": 33, "speed_km_per_s": 3.5, "lifetime_ps": 31, "percent_of_heat": 3.3}, {"branch": 3, "at": "q = (1/9, 1/9, 0)", "equivalent_wavevectors": 4, "frequency_cm-1": 65, "speed_km_per_s": 6.3, "lifetime_ps": 7.0, "percent_of_heat": 3.1}, {"branch": 3, "at": "q = (0, 0, 1/3)", "equivalent_wavevectors": 2, "frequency_cm-1": 60, "speed_km_per_s": 6.6, "lifetime_ps": 7.3, "percent_of_heat": 2.7}, {"branch": 1, "at": "q = (0, 0, 1/3)", "equivalent_wavevectors": 2, "frequency_cm-1": 32, "speed_km_per_s": 3.4, "lifetime_ps": 26, "percent_of_heat": 2.6}, {"branch": 3, "at": "q = (1/9, 0, 0)", "equivalent_wavevectors": 2, "frequency_cm-1": 45, "speed_km_per_s": 6.4, "lifetime_ps": 10, "percent_of_heat": 2.6}, {"branch": 1, "at": "q = (0, 1/9, 1/3)", "equivalent_wavevectors": 4, "frequency_cm-1": 43, "speed_km_per_s": 3.7, "lifetime_ps": 15, "percent_of_heat": 2.6}, {"branch": 2, "at": "q = (1/9, 0, 0)", "equivalent_wavevectors": 2, "frequency_cm-1": 28, "speed_km_per_s": 4.0, "lifetime_ps": 27, "percent_of_heat": 2.6}, {"branch": 3, "at": "q = (0, 1/9, 1/3)", "equivalent_wavevectors": 4, "frequency_cm-1": 73, "speed_km_per_s": 6.1, "lifetime_ps": 5.4, "percent_of_heat": 2.6}], "heat_capacity_weighted_anharmonic_linewidth_percent_of_frequency": 5.0, "cubic_forces_at_classical_thermal_displacements_percent_of_harmonic": 19, "four_phonon_percent_of_heat_carrying_phonons_scattering": 14, "tunnelling_percent_of_conductivity": 18}, "structure": {"cell": {"a": 5.405, "b": 5.415, "c": 12.484}, "sites": [["Sr", "2a", 0, 0, 0], ["Sr", "2a", 0, 0, 0.2856], ["Sr", "2b", 0.5, 0, 0.4975], ["La", "2b", 0.5, 0, 0.7831], ["Mn", "2a", 0, 0, 0.6396], ["Cr", "2b", 0.5, 0, 0.1398], ["O", "2a", 0, 0, 0.4859], ["O", "2a", 0, 0, 0.8005], ["O", "2b", 0.5, 0, 0.3014], ["O", "2b", 0.5, 0, 0.9735], ["O", "8f", 0.2476, 0.2423, 0.6437]], "relaxed_in": "r²SCAN+U (U = 1.7 eV on Mn and 1 eV on Cr)", "starting_structure": "a calculated one from the Materials Project"}, "ground_state": {"method": "r²SCAN+U", "program": "dft", "energy_above_hull_meV_per_atom": 0, "magnetic_order": "ferrimagnetic"}, "notes_on_the_results": {"notes": ["The conductivity would be 17% higher without four-phonon scattering, and unchanged in the relaxation-time approximation.", "Our own correction for the longest sound waves, which phono3py's mesh samples poorly, gives 14% of the conductivity.", "The grains' walls are taken to scatter every phonon. The conductivity in grains includes 0.56 W/(m K) of tunnelling, which was calculated again with the walls' scattering added to the modes' widths. The values by axis within one grain include tunnelling.", "Tunnelling isn't calculated again for the mean values without four-phonon scattering and with one isotope of each element, but is held at 0.56 W/(m K).", "By the fitted force constants, the lowest optical mode at Γ is 96 cm⁻¹, moving the atoms mostly along b, with 62% of its kinetic energy on La, 23% on O (15% on O3) and 13% on Sr; and the lowest mode of the waves that double the cell, at the zone-boundary point q = (0, 0, 1), is 75 cm⁻¹, moving the atoms mostly along b, with 50% of its kinetic energy on La, 23% on Sr (13% on Sr2) and 15% on O (10% on O5). A mode can be low because its atoms are heavy, so these shares needn't show which atom is held most loosely.", "At 600 K its phonons are strongly damped. Heat then also shifts their frequencies, which is left out, and can change the value by a third or more.", "A separate calculation of its harmonic spectrum, by frozen waves, found no imaginary mode at its own wavevectors."]}, "run_times": {"this_property": ["Drawing of randomly displaced supercells: 2 s on 4 vCPUs (Intel Xeon).", "r²SCAN+U single point, 104 runs (spin-polarised): from 13 s (42 atoms, 12 k-points) to 83 s (70 atoms, 18 k-points) on 16 vCPUs (AMD EPYC), summing to 51 min.", "PBEsol+U single point, 2 runs (14 atoms, spin-polarised): 19 s (75 k-points) and 36 s (200 k-points) on 4 vCPUs (AMD EPYC).", "PBEsol+U relaxation (14 atoms, 75 k-points, spin-polarised, 6 steps): 12 s on 16 vCPUs (AMD EPYC).", "PBEsol+U single point with band energies (14 atoms, 200 k-points, bands at 64 k-points, spin-polarised): 21 s on 16 vCPUs (AMD EPYC).", "PBEsol+U single point with band energies (14 atoms, 200 k-points, bands at 9 k-points, spin-polarised): 32 s on 4 vCPUs (AMD EPYC).", "PBEsol+U DFPT permittivity and Born charges with their ground state (14 atoms, 96 k-points, further k-points of its own for the field's response, spin-polarised): 38 s on 16 vCPUs (AMD EPYC).", "phono3py and FourPhonon, phonon Boltzmann transport with three-phonon scattering and randomly sampled four-phonon processes, after a fit of force constants to given forces (14 atoms, 486 three-phonon q-points): 3.5 min on 16 vCPUs (AMD EPYC).", "Together these used 15 vCPU-hours."]}}